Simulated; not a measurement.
{"formula": "AgNbO3", "space_group": "Pbcm", "property": "the band gap in LAK, TASK, mTASK or HLE17, semilocal stand-ins for a hybrid", "method": {"name": "a meta-GGA made for gaps, starting from the crystal as relaxed in r²SCAN", "program": "VASP 6.6.1", "settings": {"functional": "LAK"}, "run_in": "LAK", "in_general": "Each meta-GGA is self-consistent on the ground state's structure and magnetic order, without spin–orbit coupling. Against measured gaps, our mean signed errors for s–p semiconductors and for insulators over 4.5 eV were: TASK +0.1 and −0.5 eV, mTASK +0.4 and +0.5, LAK −0.2 and −2.4, HLE17 −0.3 and −1.7, and r²SCAN −0.6 and −2.5. All were low for oxides with empty d shells, and TASK averaged −0.7 in oxides and fluorides. VASP gives the levels, and our own scripts find the band edges. Any check in GPAW calls Libxc through a wrapper of our own for LAK and HLE17, and makes some of its PAW files afresh."}, "structure": {"cell": {"a": 5.575, "b": 5.639, "c": 15.579}, "sites": [["Ag", "4c", 0.2414, 0.25, 0], ["Ag", "4d", 0.2377, 0.2201, 0.25], ["Nb", "8e", 0.2565, 0.7182, 0.125], ["O", "4c", 0.8088, 0.25, 0], ["O", "4d", 0.3052, 0.7714, 0.25], ["O", "8e", 0.0415, 0.034, 0.6398], ["O", "8e", 0.461, 0.0413, 0.1102]], "relaxed_in": "r²SCAN", "starting_structure": "a measured one from the Crystallography Open Database"}, "values": {"band_gap_in_LAK_in_eV": 2.25, "excess_of_the_least_direct_gap_over_the_band_gap_in_LAK_in_eV": 0.04}, "notes_on_the_results": {"notes": ["Band gap in LAK, by VASP, on the structure that r²SCAN gave: 2.25 eV, indirect, from a point near k = (0.45, 0.15, 0) to the zone-boundary point k = (0.5, 0.5, 0). The least direct gap is 2.28 eV, at a point near k = (0.5, 0.47, 0). Here k is in the reciprocal axes of the conventional cell.", "Band gap in r²SCAN itself, by our DFT code in the ground state: 2.09 eV, indirect, from a point near k = (0.45, 0.15, 0) to a point near k = (0.5, 0.48, 0)."]}, "run_times": {"this_calculation": ["VASP, LAK ground state and band-edge search (40 atoms, 18 k-points): 71 min on 16 vCPUs (AMD EPYC)."]}}